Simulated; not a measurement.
{"formula": "Sr2AuP", "space_group": "Fm-3m", "property": "spin–orbit splittings at the band edges", "method": {"name": "r²SCAN with spin–orbit coupling", "program": "dft", "known_error": "In our tests on 11 semiconductors with no atom heavier than tellurium, r²SCAN's split-off energies were typically 5% under the measured ones (in Carrier and Wei, arXiv:cond-mat/0403409), while its gaps are usually too narrow, and its spin splittings have had only one test against measurement (Sakano et al., arXiv:1205.3005)."}, "notes": ["The bands, and so the gap, were made self-consistent with spin–orbit coupling, with no atom moved.", "The crystal has an inversion, which with time reversal keeps every level twofold, so no band's spins are split.", "Coordinates of k are in the reciprocal axes of the conventional cell."], "caution": "The crystal's structure or ground state is in some doubt; see the notes after the results.", "structure": {"cell": {"a": 7.466}, "sites": [["Sr", "8c", 0.25, 0.25, 0.25], ["Au", "4a", 0, 0, 0], ["P", "4b", 0.5, 0.5, 0.5]], "relaxed_in": "r²SCAN+rVV10", "starting_structure": "a calculated one from the Alexandria database"}, "values": {"r²SCAN_gap_without_the_coupling_eV": 0.83, "r²SCAN_gap_with_the_coupling_eV": 0.75, "valence_top_at": "L", "conduction_bottom_at": "near k = (0.43, 0, 0)", "valence_spin_splitting_meV": 0, "valence_spin_splitting_coefficient_α_eV_Å": 0, "conduction_spin_splitting_meV": 0, "conduction_spin_splitting_coefficient_α_eV_Å": 0}, "ground_state": {"method": "r²SCAN+rVV10", "program": "dft", "energy_above_hull_meV_per_atom": 61, "magnetic_order": "none"}, "notes_on_the_results": {"notes": ["Without the coupling, neither edge is a threefold level that lies clear of the other bands, so no split-off energy is given.", "The remaining notes are on the crystal's structure and ground state.", "Another structure of this formula, one from Alexandria in space group P2_1/m, lies 24 meV per atom below the crystal.", "At its size, the gap in r²SCAN+rVV10 is typically 20 to 40% too narrow, by our tests, and can be under half the real one."]}, "run_times": {"this_property": ["r²SCAN single point, 2 runs (4 atoms): 7 s (5×5×5 k-mesh) and 7 s (7×7×7 k-mesh) on 4 vCPUs (Intel Xeon).", "r²SCAN single point with band energies, 2 runs (4 atoms, 6×6×6 k-mesh): 7 s (bands at 11 k-points) and 13 s (bands at 53 k-points) on 4 vCPUs (Intel Xeon).", "r²SCAN+SOC single point with band energies (4 atoms, 5×5×5 k-mesh, with a search for the band edges over many further k-points): 5 s on 16 vCPUs (AMD EPYC).", "Together these used 3.6 vCPU-minutes."]}}